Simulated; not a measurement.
{"formula": "Rb2UO2Cl4·2H2O", "space_group": "P-1", "property": "Seebeck coefficient against doping and temperature", "of": {"carriers": "electrons"}, "method": {"name": "Boltzmann equation at a constant relaxation time, on r²SCAN's bands with spin–orbit coupling", "program": "The DFT code and BoltzTraP2 26.3.1", "known_error": "In our only tests with gaps over 1 eV in r²SCAN, on three oxides and TiCoSb, whose gaps reach 2.2 eV, it fell short of all 14 measured coefficients, typically by a third."}, "notes": ["BoltzTraP2 interpolated the bands from 71 k-points that symmetry leaves distinct, and misses further points near the edges by about 1 meV.", "Each mass is that of one parabolic band with as many electrons and the same conductivity or Seebeck coefficient.", "The values without an axis are for grains of all orientations side by side. In so low a symmetry the axes are the conductivity's principal ones, which are found anew at each doping and temperature.", "While one sign of carrier conducts, the coefficient depends on how the relaxation time changes with energy, and not on its length. The second set of values has scattering in proportion to the density of states, which in doped crystals missed measurements by more, nearly always falling short, and sometimes had the wrong sign.", "The highest power factor is sought among the dopings of 10¹⁷ to 10²¹ per cm³ that give the coefficient the carriers' own sign, and leave the Fermi level within 0.5 eV of the gap.", "Doping only moves the Fermi level in the static crystal's bands, which is crude at 10²¹ per cm³. Phonon drag and polarons are left out, and whether the crystal can be so doped or so heated isn't calculated.", "The remaining notes are on the crystal's structure and ground state.", "Where empty 5f levels set the gap, that in r²SCAN can be far narrower than a hybrid functional's, and we haven't tested it against measurement.", "With spin–orbit coupling a gap in r²SCAN is usually too narrow, so it needn't be nearer the real one than the gap without."], "caution": "Some of these results are doubtful; see the notes after them.", "values": {"net_doping_per_cm3": [1e+18, 1e+19, 1e+20, 1e+21], "seebeck_coefficient_microvolt_per_K": {"300 K": [-757, -558, -359, -149], "600 K": [-772, -574, -374, -168], "900 K": [-784, -586, -387, -182]}, "seebeck_coefficient_with_scattering_by_density_of_states_microvolt_per_K": {"300 K": [-758, -560, -361, -153], "600 K": [-779, -580, -381, -176], "900 K": [-792, -594, -395, -191]}, "seebeck_coefficient_by_axis_microvolt_per_K": {"best conducting": {"300 K": [-758, -559, -360, -150], "600 K": [-773, -574, -375, -168], "900 K": [-785, -587, -388, -182]}, "second": {"300 K": [-754, -555, -356, -146], "600 K": [-770, -571, -372, -165], "900 K": [-782, -584, -384, -179]}, "third": {"300 K": [-760, -562, -362, -152], "600 K": [-773, -574, -375, -168], "900 K": [-784, -586, -386, -181]}}, "conductivity_over_relaxation_time_1e18_per_ohm_m_s": {"300 K": [9.2e-05, 0.00092, 0.0091, 0.078], "600 K": [4.3e-05, 0.00043, 0.0043, 0.037], "900 K": [2.7e-05, 0.00027, 0.0027, 0.024]}, "conductivity_over_relaxation_time_by_axis_1e18_per_ohm_m_s": {"best conducting": {"300 K": [0.0002, 0.002, 0.02, 0.17], "600 K": [9.4e-05, 0.00094, 0.0093, 0.081], "900 K": [5.9e-05, 0.00059, 0.0058, 0.052]}, "second": {"300 K": [6.1e-05, 0.00061, 0.006, 0.05], "600 K": [2.8e-05, 0.00028, 0.0027, 0.024], "900 K": [1.7e-05, 0.00017, 0.0017, 0.015]}, "third": {"300 K": [1.6e-05, 0.00016, 0.0016, 0.014], "600 K": [7.6e-06, 7.6e-05, 0.00075, 0.0066], "900 K": [4.8e-06, 4.8e-05, 0.00047, 0.0042]}}, "fermi_level_above_the_conduction_band_bottom_eV": {"300 K": [-0.21, -0.15, -0.09, -0.03], "600 K": [-0.45, -0.33, -0.21, -0.08], "900 K": [-0.68, -0.5, -0.33, -0.14]}, "conductivity_mass_in_electron_masses": {"300 K": [300, 310, 310, 360], "600 K": [650, 650, 660, 760], "900 K": [1000, 1000, 1100, 1200]}, "seebeck_mass_in_electron_masses": {"300 K": [7.7, 7.7, 7.5, 6.0], "600 K": [4.3, 4.3, 4.3, 3.6], "900 K": [3.2, 3.2, 3.1, 2.7]}, "highest_power_factor_over_relaxation_time_1e10_W_per_m_K2_s": {"300 K": 0.2, "600 K": 0.11, "900 K": 0.08}, "doping_at_that_power_factor_per_cm3": {"300 K": 5e+20, "600 K": 7e+20, "900 K": 8e+20}, "seebeck_coefficient_at_that_power_factor_microvolt_per_K": {"300 K": -208, "600 K": -207, "900 K": -207}, "gap_of_these_bands_eV": 2.34}, "structure": {"cell": {"a": 6.834, "b": 6.916, "c": 7.444, "alpha": 91.94, "beta": 100.98, "gamma": 118.91}, "sites": [["Rb", "2i", 0.4301, 0.7588, 0.2571], ["U", "1a", 0, 0, 0], ["O", "2i", 0.2497, 0.9836, 0.9882], ["O", "2i", 0.2502, 0.7701, 0.5767], ["H", "2i", 0.1017, 0.7586, 0.5691], ["H", "2i", 0.2536, 0.6684, 0.6615], ["Cl", "2i", 0.1692, 0.3831, 0.8588], ["Cl", "2i", 0.2074, 0.2236, 0.3431]], "relaxed_in": "r²SCAN", "starting_structure": "a measured one from the Crystallography Open Database"}, "ground_state": {"method": "r²SCAN", "program": "dft", "energy_above_hull_meV_per_atom": 0, "magnetic_order": "none"}, "notes_on_the_results": {"notes": ["The electrons are so heavy that they may hop rather than move in bands, which the calculation assumes.", "The bands have a gap of 2.34 eV, against a gap of 2.60 eV without spin–orbit coupling. r²SCAN puts empty f bands too low and filled ones too high, so these results would be unreliable if the narrow f bands of U lay near a band edge, which this calculation doesn't tell.", "Within 0.3 eV of their bottom, the conduction bands have minima at the zone-boundary point k = (0, 0, 0.5) (one valley) and at the zone-boundary point k = (−0.5, 0.5, 0.5) (one valley, 0.13 eV higher). Here k is in the reciprocal axes of the conventional cell. Valleys with a barrier of under 15 meV between them count as one.", "The electrons are so heavy that their band is probably the f band of U, so these values are unreliable."]}, "run_times": {"this_property": ["r²SCAN+SOC single point with band energies, 2 runs (15 atoms, 48 k-points): 46 s (bands at 71 k-points) and 49 s (bands at 36 k-points) on 16 vCPUs.", "BoltzTraP2, band interpolation and Boltzmann transport (15 atoms, 15 bands, 71 irreducible k-points): 6 s on 4 vCPUs (AMD EPYC).", "BoltzTraP2, band interpolation and search for valleys (15 atoms, 15 bands, 71 irreducible k-points): 2 s on 4 vCPUs (AMD EPYC).", "Together these used 26 vCPU-minutes."]}}